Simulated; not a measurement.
{"property": "capture of carriers at a defect's level", "host": "germanium", "formula": "Ge", "space_group": "Fd-3m", "defect": "an interstitial H", "symbol": "H_i", "level": "(+1/0)", "series": ["Capture at the levels of H_i in germanium", "Capture at the (+1/0) level of H_i in germanium, alone and with a neighbouring defect", "Capture at the (+1/0) level of interstitials in germanium", "Capture at the (+1/0) level of interstitial H, in several hosts"], "method": "Every value is calculated by DFT, and not measured, in our plane-wave PAW DFT code. Each is under its method's name: the screened hybrid HSE06; DD-r²SCAN, which is r²SCAN with a share of 1/ε∞ = 0.065 of unscreened exact exchange; the middle-range hybrid HISS; or plain r²SCAN, whose gap is too narrow. The cell has 216 sites, on the measured lattice (at 298 K, doi:10.1107/S0021889875010965), with a shifted 2×2×2 k-mesh and smooth cutoffs centred on 480 eV (HSE06 and HISS) and 510 eV (DD-r²SCAN and r²SCAN). The defect's runs and the band edges take large frozen cores for Ge. Each charge's start came from a search of many sites, shapes and spins in r²SCAN and HSE06, on an earlier build. HSE06 relaxed those starts. To find two states that a downhill path joins, one charge's structure is then given the other charge and relaxed. Each method relaxed both states at those spins, and followed each along the line through the minima, with closed shells kept unpolarised. Lower electronic states were searched for at both minima's structures, and not at the other points. The points take a looser SCF tolerance than the default, which moved a test's energy by under 0.2 meV. Where the carrier leaves its orbital on the defect, the difference of the two curves is extended as a straight line. Levels have Kumagai and Oba's correction (Phys. Rev. B 89, 195205), and count from that method's own band edges. Cross-sections follow Alkauskas, Yan and Van de Walle (Phys. Rev. B 90, 075202), on each method's anharmonic curves. All take HSE06's electron–phonon coupling with the bands within 26 meV of the edge, uncorrected for the cell's charge, and a point charge's Sommerfeld factor at HSE06's harmonic mean mass. That analysis is by our own code. There is no spin–orbit coupling, dispersion term, vibrational entropy or narrowing of the gap by vibrations.", "lab_check": {"result": "This kind missed most of the marks that were set before it was compared with measurements. Only its levels passed. The figures are HSE06's, mostly for Si, Ge and GaN, and no gate oxide or silicon nitride was checked.", "levels": "Passed in HSE06 and DD-r²SCAN, and missed in the other two. 55 of 57 were found, and missed by 0.13 eV on average (10% of the gap), and by up to 0.67. DD-r²SCAN's missed by 0.13, HISS's by 0.18 and r²SCAN's by 0.28. Differences within a host missed by 0.14 eV, which is 90% of their mean size, though those over 0.2 eV had the right sign in 93% of pairs. The only three in oxides (Ga₂O₃ and ZnO) were all about 0.4 eV too shallow (34 to 71% of their depth). HSE06's gaps of GaN and AlN are 8% too narrow, and the other hybrids' 5 to 16% too wide. Oxides' gaps may be further off.", "relaxation_energies": "Missed. 20 were too large by 0.17 eV on average (53% of the measured mean), as an offset and not a factor, and the other hybrids' were larger still. In GaN about 0.07 eV of that comes from how the measured ones are defined. Changes within a host were good to 28%, and those over 0.1 eV had the right sign in 96% of pairs. Ten phonon energies were 37% too low, largely as they leave out the ions beyond the cell.", "light": "Missed. All 16 energies were too low, by 0.45 eV on average (17%; DD-r²SCAN's missed by 12% and HISS's by 11%) and by up to 1.3 in ZnO, though changes over 0.2 eV within a host all had the right sign. Ten widths in GaN were within 11% on average, but their order was unreliable.", "cross_sections": "Missed badly. 30 of 44 got a value. The 16 that release under three times their relaxation energy were off by a median factor of 10, and by up to 10⁵. The other 14 were off by a median factor of about 6,000, and by up to 10¹⁰ or more, nearly all too low, as were all 7 at attractive centres.", "barriers": "Missed. The cross-sections' own had a value for only 11, which missed by 0.02 eV on average, or as much as their size. Of the 16 classical barriers on the curves, 8 were under 0.1 eV, and the rest were 0.12 to 2.3 eV. So a high barrier or a small cross-section here doesn't show that the real capture is slow."}, "known_error": "A random sample, of 69 levels of 25 defects, was repeated in HSE06 in a cell about twice as large, at one k-point. In gaps over 2 eV the levels moved by 0.3% of the gap on average, the relaxation energies by 1.5% of their mean and the barriers by 5% of theirs. In narrower gaps those were 1.3%, 7% and 27%, the last mostly in a few cases. Cross-sections typically moved under twofold, but at worst by over 10⁵ (in Ge). By the later, fuller set of those repeats, about one in nine distances between the minima, and one in seven Huang–Rhys factors, moved by 10% or more. Searching 26 crossings in all coordinates changed their barriers by about 20% of their mean, and lowered 5 by over 0.1 eV. In a small cell, VASP's HSE06 repeated 172 sums of the two relaxation energies to 0.3% of their mean in the wider gaps, and to 0.5% in the narrower. In one more it ended in another electronic state, and was 55% higher. A barrier that rests on an extended curve is rough. Searching 61 defects again, with three times the random moves, found a lower state at 7 of their 183 stable charges (4%).", "definitions": "Q is the mass-weighted distance along the straight line from the higher charge's minimum (x = 0) to the lower's (x = 1). A charge's relaxation energy is its energy at the other's structure above its own minimum. Its phonon energy is from the cell's curvature along Q about that minimum, and its Huang–Rhys factor counts the phonons in its relaxation. A barrier on the curves is the least classical energy at which the two states meet, with the carrier at its band's edge. Tunnelling or a crossing off the line can make a real activation energy far lower, and a repulsive centre's field adds to it. Marcus's is (released − λ)²/4λ, for the mean relaxation energy λ, where the two are within twofold. A capture is inverted if it releases more than the final charge's relaxation energy. Light's energies are vertical ones, between the level and that band's edge. They're given where they lie in the gap and both charges keep the carrier on the defect, and don't show that it glows. A width is at half height, for a Gaussian. It takes one vibration along the line for all those in the cell, and so is narrower than they would give wherever soft and stiff ones both take part. A cross-section is for direct capture by many phonons alone, into one final structure, and is the coefficient over √(3kT/m), with the density-of-states mass. It leaves out capture through excited or hydrogen-like states, other vibrations, Auger capture and light, so a real one can be far larger. The carrier is taken to be in its band, though many oxides trap holes by themselves. A host's atom between the sites, with an empty site beside it, has sometimes just swung aside by about 1 Å, with its bonds whole. A small v is a vacancy.", "notes_with_values_in_HSE06_unless_they_name_another_method": ["Some of these results are doubtful; see the notes after them."], "band_gap_eV": {"HSE06": 0.79, "DD-r²SCAN": 0.7, "HISS": 1.06, "r²SCAN": 0.45}, "level_above_valence_band_eV": {"HSE06": 0.7, "DD-r²SCAN": 0.59, "HISS": 0.9}, "distance_between_the_minima_u½Å": {"HSE06": 0.88, "DD-r²SCAN": 0.73, "HISS": 1.24}, "longest_move_of_an_atom_Å": {"HSE06": 0.03, "DD-r²SCAN": 0.02, "HISS": 0.04}, "states": [{"charge": 1, "net_spin_μB": 0, "structure_in_HSE06": "One H lies between the sites, with 2 Ge at 1.65 Å. Of the host's other atoms, these have drawn apart: Ge–Ge from 2.45 to 3.30 Å.", "relaxation_energy_eV": {"HSE06": 0.03, "DD-r²SCAN": 0.02, "HISS": 0.06}, "phonon_energy_meV": {"HSE06": 17, "DD-r²SCAN": 17, "HISS": 18}, "Huang_Rhys_factor": {"HSE06": 1.6, "DD-r²SCAN": 1.1, "HISS": 3.2}}, {"charge": 0, "net_spin_μB": 1, "structure_in_HSE06": "One H lies between the sites, with 2 Ge at 1.67 Å. Of the host's other atoms, these have drawn apart: Ge–Ge from 2.45 to 3.35 Å.", "relaxation_is_a_rough_one_from_an_extended_curve_in": "HSE06", "relaxation_energy_eV": {"HSE06": 0.02, "DD-r²SCAN": 0.01, "HISS": 0.05}, "phonon_energy_meV": {"HSE06": 14, "DD-r²SCAN": 13, "HISS": 17}, "Huang_Rhys_factor": {"HSE06": 1.3, "DD-r²SCAN": 0.87, "HISS": 3.0}}], "electron_capture": {"reaction": "H_i(+1) + e⁻ → H_i(0)", "centre": "attractive", "energy_released_eV": {"HSE06": 0.1, "DD-r²SCAN": 0.12, "HISS": 0.16}, "barrier_rests_on_an_extended_curve_in": "HSE06, DD-r²SCAN and HISS", "barrier_on_the_curves_eV": {"HSE06": 0.1, "DD-r²SCAN": "0.2 to 0.4, by where the extension begins", "HISS": 0.09}, "Marcus's_barrier_eV": {"HSE06": 0.06, "DD-r²SCAN": 0.17, "HISS": 0.06}, "emitted_light_eV": {"DD-r²SCAN": 0.11, "HISS": 0.11}, "its_width_at_0_K_eV": {"DD-r²SCAN": 0.03, "HISS": 0.06}, "absorbed_light_that_frees_the_carrier_eV": {"HSE06": 0.12, "DD-r²SCAN": 0.14, "HISS": 0.22}, "no_cross_section": "No usable electron–phonon coupling was obtained."}, "hole_capture": {"reaction": "H_i(0) + h⁺ → H_i(+1)", "centre": "neutral", "energy_released_eV": {"HSE06": 0.7, "DD-r²SCAN": 0.59, "HISS": 0.9}, "barrier_rests_on_an_extended_curve_in": "DD-r²SCAN", "barrier_on_the_curves_eV": {"HSE06": 2.21, "DD-r²SCAN": 1.52, "HISS": "over 2.5"}, "Marcus's_barrier_eV": {"HSE06": "over 2.5", "DD-r²SCAN": "over 2.5", "HISS": "over 2.5"}, "emitted_light_eV": {"HSE06": 0.67, "DD-r²SCAN": 0.57, "HISS": 0.84}, "its_width_at_0_K_eV": {"HSE06": 0.06, "DD-r²SCAN": 0.05, "HISS": 0.08}, "absorbed_light_that_frees_the_carrier_eV": {"DD-r²SCAN": 0.6, "HISS": 0.95}, "doubts_on_the_cross_section": "In HSE06 the capture releases over three times its relaxation energy, where one vibration gives far too little, and other routes usually take over. The coupling along the line is very weak, as it is where symmetry forbids it, so other vibrations, or a band just past the edge, may carry the capture.", "direct_multiphonon_cross_section_at_300_K_cm²": {"HSE06": "under 1e-24", "DD-r²SCAN": "under 1e-24", "HISS": "under 1e-24"}, "in_HSE06": {"coupling_eV_per_u½Å": 0.0002, "coupling_taken_at": "H_i(0)", "Sommerfeld_factor_at_300_K": 1.0}}, "agreement_between_methods": {"the_level_lies": {"in the gap's upper half": "HSE06, DD-r²SCAN and HISS"}, "the_lower_barrier_on_the_curves_is": {"the electron's": "HSE06 and HISS"}, "the_electron's_capture_is": {"inverted": "HSE06, DD-r²SCAN and HISS"}, "the_hole's_capture_is": {"inverted": "HSE06, DD-r²SCAN and HISS"}, "range_of_λ_among_the_hybrids_as_percent_of_its_mean": 127}, "atoms_in_HSE06": {"orbital_that_takes_the_carrier": "By Löwdin's projections at x = 0.5 and one k-point, which can make like atoms differ, it has 18% on Ge2 (mostly p) and 18% on Ge1 (mostly p), and 25% on the half of the atoms that is furthest from the defect.", "bonds_and_near_distances_that_change_most_Å_from_+1_to_0": ["Ge2–H1 1.652 → 1.674", "Ge1–H1 1.652 → 1.673", "Ge2–Ge5 2.434 → 2.418", "Ge2–Ge8 2.434 → 2.418", "Ge2–Ge4 2.434 → 2.418", "Ge1–Ge3 2.434 → 2.418"], "columns": "atom | place at x = 0, in Å from the defect's middle | move to x = 1, in Å | moments at x = 0 and 1, in μB", "nearest_atoms": ["H1 | 0.00 0.00 0.00 | 0.00 0.00 0.00 | 0.00 0.02", "Ge1 | 0.95 -0.95 -0.96 | 0.01 -0.01 -0.01 | 0.00 0.16", "Ge2 | -0.95 0.96 0.95 | -0.01 0.01 0.01 | 0.00 0.16", "Ge3 | 2.19 -2.19 0.74 | 0.00 -0.01 -0.02 | 0.00 0.02", "Ge4 | -2.19 -0.74 2.19 | -0.01 0.02 0.01 | 0.00 0.02", "Ge5 | 0.74 2.19 2.19 | -0.02 0.01 0.01 | 0.00 0.02", "Ge6 | -0.74 -2.19 -2.19 | 0.02 -0.01 -0.01 | 0.00 0.02", "Ge7 | 2.19 0.74 -2.19 | 0.01 -0.02 -0.01 | 0.00 0.02", "Ge8 | -2.19 2.19 -0.74 | -0.01 0.01 0.02 | 0.00 0.02"]}, "curves_in_HSE06": {"columns": "x | Q in u½Å | the cell's energy in eV above its own minimum, of H_i(+1) | of H_i(0). Brackets mark a point that the curve leaves out, as one charge's electrons are changing their state there or before it, and a dash one that wasn't obtained.", "points": ["-9.73 | -8.53 | 2.602 | –", "-7.14 | -6.26 | 1.400 | –", "-4.67 | -4.09 | 0.599 | (0.652)", "-2.24 | -1.97 | 0.139 | (0.187)", "0.00 | 0.00 | 0.000 | (0.014)", "0.50 | 0.44 | 0.007 | 0.003", "1.00 | 0.88 | 0.028 | 0.000", "4.25 | 3.73 | 0.504 | 0.244", "5.98 | 5.24 | 1.002 | 0.611", "8.36 | 7.33 | 1.974 | 1.405", "10.85 | 9.52 | 3.351 | 2.606"]}, "host_crystal": {"primitive_cell_Å": ["0.0000 2.8289 -2.8289", "-2.8285 -2.8288 0.0000", "0.0000 2.8289 2.8289"], "supercell_matrix": [[3, 6, 3], [3, 0, 3], [3, 0, -3]], "nearest_image_Å": 17, "means_over_directions_in_HSE06": {"optical_permittivity": 15.36, "static_permittivity": 15.4}, "masses_of_one_band_and_valley_in_HSE06": {"electron": {"density_of_states": 0.21, "harmonic_mean": 0.12}, "hole": {"density_of_states": 0.39, "harmonic_mean": 0.077}}}, "notes_on_the_results": {"notes_with_values_in_HSE06_unless_they_name_another_method": ["H_i(0) is never the lowest charge (a negative U), by at least 0.27 eV: +1 and -1 are equal at 0.43 eV from the valence band's edge.", "In DD-r²SCAN part of the carrier's orbital lies far from the defect's middle, so its values may depend on the cell's size.", "In r²SCAN a carrier spread over the cell on relaxing, so there are no values."]}, "run_times": ["HSE06 relaxation and search for lower electronic states in our DFT code, 3 runs (217 atoms): 43 to 63 s each on one H200.", "HSE06 in our DFT code: both charges' relaxations, the points of both curves, and the searches for lower electronic states (217 atoms): 434 s on one H200.", "HSE06 relaxation of the perfect supercell, and band edges in the primitive cell, in our DFT code (216 atoms): 23 s on one H200.", "HSE06 electron–phonon couplings with the band edges in our DFT code (217 atoms): 549 s on one H200.", "DD-r²SCAN in our DFT code: both charges' relaxations, the points of both curves, and the searches for lower electronic states (217 atoms): 682 s on one H100.", "DD-r²SCAN relaxation of the perfect supercell, and band edges in the primitive cell, in our DFT code (216 atoms): 24 s on one H200.", "HISS in our DFT code: both charges' relaxations, the points of both curves, and the searches for lower electronic states (217 atoms): 528 s on one H200.", "HISS relaxation of the perfect supercell, and band edges in the primitive cell, in our DFT code (216 atoms): 38 s on one H200.", "r²SCAN in our DFT code: both charges' relaxations, the points of both curves, and the searches for lower electronic states (217 atoms): 3,046 s on 32 vCPUs (AMD EPYC).", "r²SCAN relaxation of the perfect supercell, and band edges in the primitive cell, in our DFT code (216 atoms): 76 s on 32 vCPUs (AMD EPYC)."]}